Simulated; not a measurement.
{"formula": "Ca2AgSb2", "space_group": "C2/m", "property": "orbital make-up of the electronic states", "method": {"name": "r²SCAN+rVV10, with Löwdin's projections of the states", "program": "our DFT code", "known_error": "In our tests on 61 crystals, our DFT code and VASP agreed within 0.05 eV on a centre and 1 point on a share nine times in ten, but another choice of orbitals often changes a share by 10 to 60% of itself, and typically moves a centre by 0.1 eV, or by 0.3 for an early metal's d and 0.7 for a metal's p."}, "notes": ["Our DFT code projects the states on free atoms' orbitals, made orthogonal by Löwdin's method, and our own script averages over energy, so counts and shares are approximate.", "A shell's centre is the mean energy of the middle 80% of its filled states, over all its element's atoms, and its marks are the means around their 10% and 90% points. Its count includes its share of the bonds, so a formally empty shell has one too.", "Energies are from the Fermi level, and states are counted down to −12 eV, or −17 for Sb 5s and Sb 5p. A shell may have gaps between its marks, so its centre is a mean and needn't be a level. Weight in a distant band can pull a mark far out, and the centre too.", "Densities of states are of both spins, and are converged to about 5%, except beside narrow peaks and in dips. Those at the Fermi level are averaged over about 0.1 eV, so beside a steep edge they take in its tail.", "The rest of the states lies in shells that aren't named, such as most elements' outer s, or in no orbital, as between the atoms. Most metals' empty p shells aren't projected on, so their neighbours' counts and shares take in part of that weight.", "The empty d shell of Ca is projected on for the shares, and not for the counts.", "The d shell of Ca is wide enough to take in part of the neighbours' states, so its weight at the Fermi level can be too high.", "These states are calculated without spin–orbit coupling, which would split Sb 5p."], "values": {"filled_shells": {"Ag 4d": {"electrons_per_atom": 9.9, "centre_eV": -5.37, "lower_mark_eV": -5.7, "upper_mark_eV": -4.3}, "Sb 5s": {"electrons_per_atom": 1.8, "centre_eV": -9.65, "lower_mark_eV": -10.7, "upper_mark_eV": -5.8}, "Sb 5p": {"electrons_per_atom": 4.5, "centre_eV": -2.75, "lower_mark_eV": -5.2, "upper_mark_eV": -0.9}}, "states_at_the_fermi_level_per_eV_per_atom": 0.084, "mean_states_per_eV_per_atom_in_ranges_from_the_fermi_level": {"−1.5 to 0 eV": 0.34, "−0.3 to 0 eV": 0.098, "0 to 0.3 eV": 0.2, "0 to 1.5 eV": 0.4}, "shares_at_the_fermi_level_percent": {"Sb 5p": 58, "Ca 3d": 27, "Ag 4d": 4, "Sb 5s": 3, "the rest": 8}, "states_at_the_fermi_level_per_eV_per_atom_of_its_element": {"Ca 3d": 0.057, "Ag 4d": 0.015, "Sb 5s": 0.007, "Sb 5p": 0.12}}, "structure": {"cell": {"a": 11.814, "b": 4.581, "c": 10.951, "beta": 114.44}, "sites": [["Ca", "4i", 0.0157, 0, 0.3472], ["Ca", "4i", 0.1725, 0, 0.1014], ["Ag", "4i", 0.3063, 0, 0.6621], ["Sb", "4i", 0.3376, 0, 0.4054], ["Sb", "4i", 0.4563, 0, 0.1164]], "relaxed_in": "r²SCAN+rVV10", "starting_structure": "a calculated one from the Alexandria database"}, "ground_state": {"method": "r²SCAN+rVV10", "program": "our DFT code", "energy_above_hull_meV_per_atom": 100, "magnetic_order": "none"}, "notes_on_the_results": {"notes": ["Within 1.5 eV of the Fermi level the density of states, per eV and atom and averaged over about 0.1 eV, is highest (0.56) at +0.55 eV. Within 1.5 eV of the Fermi level it is lowest (0.080) at −0.05 eV."]}, "run_times": {"this_property": ["Our DFT code, r²SCAN+rVV10 single point with density of states, 2 runs (10 atoms, 9×9×9 k-mesh, 16×16×16 k-mesh for the density of states): 2.8 to 3.0 min each on 16 vCPUs (Intel Xeon).", "Of these, the runs added for the analysis of the shells (methods run: r²SCAN+rVV10) used 45 vCPU-minutes.", "Of these, the runs added for the analysis of the Fermi level (methods run: r²SCAN+rVV10) used 48 vCPU-minutes.", "A calculation may also rest on runs that weren't added for it."]}}